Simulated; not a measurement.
{"series": "the reactions of one O vacancy (at O167, a vacancy of O) in a stack of amorphous Al₂O₃ on bixbyite In₂O₃(001), by the reagent", "what_changes": "the reagent", "about": "These values are gathered from the members' own records, and the series may have further members that aren't given here. A pair of members is compared in the methods that have both. The methods disagree on it if two put it in opposite orders, each by more than any stated margin, and it's otherwise too close to tell if one is within that margin. Signs are counted likewise. A percentage is null where the mean size is within the margin. Agreement between methods doesn't show that they're right.", "quantities": [{"quantity": "the reaction energy, in eV", "methods_and_checks": [{"for": ["H that leaves"], "about": "Plane-wave PAW DFT, with waves that fade out about a cutoff of 510 eV and end at 561, the one k-point (¼, ¼, ¼) and 0.01 eV of Gaussian smearing. A learned potential proposed each route, and r²SCAN and HSE06 each relaxed its ends and its elastic band, unless a member's note says otherwise. The other hybrids are single points on HSE06's path, and the other functionals on r²SCAN's. Each member has its own lowest route, so the partner atoms can differ, as well as what the series changes. A route has a start and an end. Each is this route's own local minimum, with the reactants or the products side by side, and their lowest form can lie well under it. Against 10 measured activation energies of H₂'s reaction with dangling bonds and of the H's loss, with zero-point terms, HSE06 was 0.35 eV off on average (16% of their size). That missed our marks, but beat predicting no change between like cases. The others' mean misses were: HISS 0.36 eV (17%), r²SCAN 0.39 eV (18%). At the Si and Ge of a channel, its barriers counted from H₂ in the gas were on average 0.33 eV too low (21%), and its energies to free an H atom 0.48 eV too high (18%). Some of the measured barriers count from H₂ dissolved in the oxide, which could move that first error by 0.1 eV (6%) either way. Those are all in Si, SiGe, SiC or SiO₂, and no other material's, passivant's or step's energy was checked. On amorphous Al₂O₃ on bixbyite In₂O₃(001): The disorder of so small a cell leaves a built-in field of about 0.5 V/nm in the film, in HSE06, which shifts its levels with depth."}, {"for": ["H₂"], "about": "Plane-wave PAW DFT, with waves that fade out about a cutoff of 510 eV and end at 561, the one k-point (¼, ¼, ¼) and 0.01 eV of Gaussian smearing. A learned potential proposed each route, and r²SCAN and HSE06 each relaxed its ends and its elastic band, unless a member's note says otherwise. The other hybrids are single points on HSE06's path, and the other functionals on r²SCAN's. Each member has its own lowest route, so the partner atoms can differ, as well as what the series changes. A route has a start and an end. Each is this route's own local minimum, with the reactants or the products side by side, and their lowest form can lie well under it. A site alone was relaxed once from the clean stack's structure, with no search for lower forms. Against 10 measured activation energies of H₂'s reaction with dangling bonds and of the H's loss, with zero-point terms, HSE06 was 0.35 eV off on average (16% of their size). That missed our marks, but beat predicting no change between like cases. The others' mean misses were: HISS 0.36 eV (17%), r²SCAN 0.39 eV (18%). At the Si and Ge of a channel, its barriers counted from H₂ in the gas were on average 0.33 eV too low (21%), and its energies to free an H atom 0.48 eV too high (18%). Some of the measured barriers count from H₂ dissolved in the oxide, which could move that first error by 0.1 eV (6%) either way. Those are all in Si, SiGe, SiC or SiO₂, and no other material's, passivant's or step's energy was checked. On amorphous Al₂O₃ on bixbyite In₂O₃(001): The disorder of so small a cell leaves a built-in field of about 0.5 V/nm in the film, in HSE06, which shifts its levels with depth."}], "members": [{"member": "H that leaves", "note": "The step is H in the O vacancy → the vacancy + H on a nearby anion, in a cell of charge +1. In HSE06 and r²SCAN the program warned that an end may lie above its minimum, which would make the barrier from it too low. In HSE06 and r²SCAN the path passes a well of at least 0.61 eV, so it is more than one step, and only one of its tops was climbed. In HSE06 the path dips at least 0.05 eV under its start on that side of the top, so the barrier from that dip is higher. In r²SCAN another route's end, with the products placed otherwise, lies 0.37 eV under this one's, so the barrier from there is that much higher. The two paths differ in whether In7–O108 changes, so some of the functionals' spread may come from that.", "HSE06": 0.74, "HISS": 1.0, "r²SCAN": 0.84}, {"member": "H₂", "note": "The step is the O vacancy + H₂ → 2 H on its cations. In r²SCAN the program warned that an end may lie above its minimum, which would make the barrier from it too low. In r²SCAN an atom over 5 Å away moves by over 0.4 Å between the ends, so the energies may include a change in the stack itself. In r²SCAN the path passes a well of at least 0.31 eV, so it is more than one step, and only one of its tops was climbed. The hybrids' values are single points on r²SCAN's path.", "HSE06": -1.3, "HISS": -1.66, "r²SCAN": -1.26, "r²SCAN+rVV10": -1.21, "RPBE": -0.84}], "agreement": {"margin": 0.05, "all methods": {"on_each_member's_sign": {"agree": 2, "disagree": 0}, "on_each_pair's_order": {"agree": 1, "disagree": 0}}, "HISS against HSE06": {"on_each_member's_sign": {"agree": 2, "disagree": 0}, "on_each_pair's_order": {"agree": 1, "disagree": 0}, "mean_difference": -0.05, "mean_absolute_difference_as_percent_of_the_mean_size": 30.4, "mean_absolute_difference_in_changes_between_members_as_percent_of_their_mean_size": 30.4}, "r²SCAN against HSE06": {"on_each_member's_sign": {"agree": 2, "disagree": 0}, "on_each_pair's_order": {"agree": 1, "disagree": 0}, "mean_difference": 0.07, "mean_absolute_difference_as_percent_of_the_mean_size": 6.9, "mean_absolute_difference_in_changes_between_members_as_percent_of_their_mean_size": 2.9}}}]}